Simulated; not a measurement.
{"material": "amorphous AlPO₄ on monolayer MoS₂", "family": "amorphous insulators on monolayer channels", "design": {"channel": "MoS2", "host": "P", "guest": "Al", "share": 0.5, "nitrogen": 0}, "what": "one periodic stack of amorphous AlPO₄ and monolayer MoS₂, with two interfaces", "formula": "Al21Mo12H8O88P21S24", "method": "A stack is periodic, with one perfect trigonal prismatic sheet of 12 formula units between the two faces of a film of the insulator. The film was melted and quenched alone by the learned potential PET-MAD, with every mass set to 25 u, and four hydrogens on each face, which extra anions balance (two H₂O in an oxide). Restraints kept it within 21 Å, the anions apart, and each hydrogen on an anion near its face. That potential, with D3's dispersion, laid the sheet on the film and set the stack's height. Then r²SCAN+rVV10 relaxed its atoms for up to about eight steps at Γ, and r²SCAN at one other k-point lined up the sheet and the film's middle by the potentials at their atoms. The insulator's edges are medians over 6 cells of the glass alone, which PET-MAD quenched and r²SCAN relaxed. They are from PBE0 with 1/ε∞ of exact exchange, in one snapshot of PET-MAD's zero-point and 300 K vibrations. The sheet is cut from the 2H crystal, as r²SCAN+rVV10 relaxes that. Its edges are the free sheet's in HSE06, each moved as spin–orbit coupling moves r²SCAN's. The code is our DFT code, but for the crystal, the spin–orbit shifts and the glass's ε∞, which are VASP's.", "check_against_measurements": {"summary": "This method failed its check, against 20 barriers for holes by photoemission on MoS₂ and WS₂ of one or more layers. A change of insulator was 1.31 eV off (root mean square), where 0.5 was allowed and predicting no change gives 1.28. The values were 1.0 eV off, and the worst, one each of TiO₂ and ZnO, 2.5 eV. Three changes of channel on silica were 0.95 eV off, against 0.57. Six conduction edges by internal photoemission were from 0.4 eV too low to 1.4 eV too high. These figures are from before hydrogen was tethered to the anions in the melt. The channel's gap, which the barrier for electrons subtracts, is unchecked, as are the density, the permittivity and the bonds.", "properties": {}}, "caveats": ["The barriers rest on the dipoles of the film's faces, which the potential and the assumed amount of hydrogen set, and the standard errors leave that out. The potential feels no long-range field, and nothing keeps a film unpolarised. So a stack's barriers are for the film's middle, between faces whose own can differ by 2 eV. An insulator that is grown on a sheet may meet it quite differently, and its screening of the sheet's gap isn't included.", "A stack has a gap if r²SCAN gives it over 0.3 eV at its one k-point. The others are averaged in, and the mean is unsound if they are the majority.", "By our own rule, a cell is partly crystallised if its cations' strongest Bragg peak is over half a perfect crystal's. Glassy ones have 0.15 to 0.4 of it, and some lie between.", "The hybrid's gaps of these glasses can miss those of real films by about 2 eV either way. Silica's is 9.9 eV against a measured 8.9 (Afanas'ev and Stesmans, 2000).", "The quick quench leaves defects in some films, such as molecules of water, or silicon with under four anions."], "against_photoemission": "This very pair wasn't compared. In the check's Al₂O₃ on monolayer MoS₂, the insulator's conduction edge over the channel's valence edge is 0.31 eV above one group's measured value, and the barrier for holes is 0.61 eV below one group's measured value. In the check's Al₂O₃ on multilayer MoS₂, the barrier for holes is within 0.1 eV of the median of 2 series of measurements (whose values span 0.0 eV). In the check's Al₀.₅₇Hf₀.₄₃O₁.₇₂ on multilayer MoS₂, the barrier for holes is 0.18 eV below one group's measured value. In the check's Al₀.₇₁Hf₀.₂₉O₁.₆₅ on multilayer MoS₂, the barrier for holes is 0.25 eV below one group's measured value. This design may miss by another amount.", "this_stack": {"electron_barrier_ev": 3.853, "hole_barrier_ev": 3.122, "r2scan_gap_at_one_k_point_ev": 0.007}, "mean_of_all_stacks": {"electron_barrier_ev": 3.181, "hole_barrier_ev": 3.795, "percent_with_a_gap": 75.0}, "partly_crystallised": false, "strongest_bragg_peak_of_the_cations": 0.245, "closest_pair_across_without_hydrogen": {"atoms": "S–O", "angstrom": 2.88}, "hydrogens_on_no_anion": 0, "oxygens_with_two_or_more_hydrogens": 1, "quench_ps": 14.7, "structure_from_learned_potential": {"lattice_angstrom": [[11.0, 0.0, 0.0], [-5.5, 9.526, 0.0], [0.0, 0.0, 27.472]], "sites_fractional": [["Mo", 0.191, 0.6622, 0.0556], ["S", 0.8568, 0.3289, 0.0003], ["S", 0.8566, 0.3296, 0.1131], ["Mo", 0.3568, 0.9955, 0.0566], ["S", 0.0229, 0.6617, 0.9995], ["S", 0.0252, 0.6621, 0.112], ["Mo", 0.1905, 0.1617, 0.0561], ["S", 0.8554, 0.8276, 0.0003], ["S", 0.8562, 0.8279, 0.1133], ["Mo", 0.3559, 0.4958, 0.0561], ["S", 0.0231, 0.1613, 1.0], ["S", 0.0254, 0.162, 0.1123], ["Mo", 0.523, 0.8293, 0.0563], ["S", 0.1894, 0.4947, 0.9993], ["S", 0.1899, 0.4963, 0.1127], ["Mo", 0.5226, 0.3288, 0.0563], ["S", 0.19, 0.9942, 0.0004], ["S", 0.1899, 0.9955, 0.1133], ["Mo", 0.6887, 0.661, 0.0567], ["S", 0.3564, 0.3293, 0.9996], ["S", 0.3564, 0.33, 0.1126], ["Mo", 0.8567, 0.9951, 0.0566], ["S", 0.523, 0.6627, 0.9998], ["S", 0.5222, 0.6626, 0.113], ["Mo", 0.6896, 0.1624, 0.0567], ["S", 0.3573, 0.8299, 0.9995], ["S", 0.3564, 0.8286, 0.1128], ["Mo", 0.8561, 0.4952, 0.0565], ["S", 0.523, 0.1623, 0.9999], ["S", 0.5232, 0.1634, 0.1132], ["Mo", 0.0233, 0.8281, 0.0565], ["S", 0.689, 0.495, 0.9997], ["S", 0.6887, 0.4944, 0.1131], ["Mo", 0.0238, 0.3287, 0.0564], ["S", 0.6903, 0.9963, 0.0], ["S", 0.6898, 0.9958, 0.1131], ["O", 0.7236, 0.1658, 0.4212], ["Al", 0.2524, 0.0169, 0.4712], ["P", 0.7494, 0.7611, 0.589], ["O", 0.4071, 0.3869, 0.5879], ["O", 0.0624, 0.205, 0.3817], ["Al", 0.4832, 0.5145, 0.5393], ["P", 0.2829, 0.0474, 0.2642], ["O", 0.7172, 0.2617, 0.6791], ["O", 0.8614, 0.9501, 0.2349], ["Al", 0.6019, 0.1368, 0.2577], ["P", 0.3811, 0.3434, 0.64], ["P", 0.2401, 0.0691, 0.6797], ["O", 0.6532, 0.8858, 0.4593], ["O", 0.3063, 0.452, 0.5148], ["P", 0.205, 0.6506, 0.6086], ["O", 0.6951, 0.3028, 0.2327], ["O", 0.1118, 0.9745, 0.8224], ["Al", 0.7978, 0.5486, 0.4336], ["P", 0.9109, 0.1557, 0.7853], ["Al", 0.2255, 0.4993, 0.6904], ["Al", 0.9663, 0.6277, 0.8557], ["O", 0.8518, 0.1994, 0.4964], ["O", 0.1168, 0.9305, 0.6636], ["O", 0.026, 0.9716, 0.9067], ["O", 0.9092, 0.4482, 0.7464], ["O", 0.9817, 0.264, 0.9041], ["P", 0.9307, 0.7868, 0.5067], ["O", 0.8311, 0.1213, 0.5834], ["O", 0.968, 0.4707, 0.8686], ["O", 0.1495, 0.043, 0.4122], ["O", 0.1967, 0.1129, 0.7263], ["O", 0.2584, 0.6855, 0.3873], ["O", 0.2959, 0.786, 0.5823], ["O", 0.6095, 0.2457, 0.5017], ["O", 0.4806, 0.9261, 0.3905], ["Al", 0.9435, 0.8133, 0.6832], ["O", 0.0646, 0.3016, 0.5535], ["O", 0.1686, 0.2296, 0.4681], ["O", 0.6385, 0.3826, 0.4281], ["O", 0.9513, 0.6833, 0.5369], ["O", 0.3948, 0.1911, 0.4522], ["O", 0.871, 0.242, 0.8209], ["O", 0.7913, 0.5887, 0.8691], ["Al", 0.6747, 0.5685, 0.8144], ["P", 0.9008, 0.3108, 0.875], ["O", 0.8692, 0.361, 0.5601], ["O", 0.8812, 0.586, 0.2004], ["P", 0.4906, 0.2503, 0.8084], ["O", 0.5492, 0.925, 0.533], ["O", 0.3447, 0.236, 0.8094], ["O", 0.2589, 0.1795, 0.6391], ["P", 0.5283, 0.8149, 0.4926], ["O", 0.6812, 0.0316, 0.2398], ["Al", 0.8832, 0.3208, 0.7016], ["P", 0.341, 0.8179, 0.4131], ["O", 0.8467, 0.8369, 0.5423], ["O", 0.5366, 0.0346, 0.6095], ["Al", 0.6326, 0.0683, 0.3674], ["P", 0.0828, 0.1379, 0.4287], ["O", 0.5308, 0.4259, 0.498], ["P", 0.9008, 0.5803, 0.7509], ["O", 0.7727, 0.7606, 0.8111], ["O", 0.7459, 0.2546, 0.8934], ["O", 0.9122, 0.158, 0.286], ["Al", 0.9326, 0.0899, 0.3406], ["O", 0.0523, 0.3834, 0.6818], ["Al", 0.1772, 0.1283, 0.7879], ["O", 0.3779, 0.0707, 0.6844], ["O", 0.8346, 0.7073, 0.4635], ["O", 0.9109, 0.1813, 0.1966], ["Al", 0.6543, 0.9878, 0.5904], ["O", 0.9942, 0.6643, 0.7942], ["P", 0.5326, 0.306, 0.4713], ["P", 0.1331, 0.9445, 0.8758], ["O", 0.2824, 0.0371, 0.3198], ["O", 0.8201, 0.997, 0.8001], ["O", 0.865, 0.1707, 0.7359], ["O", 0.4088, 0.0437, 0.2424], ["P", 0.769, 0.8514, 0.7706], ["O", 0.8431, 0.7684, 0.6307], ["O", 0.5372, 0.2404, 0.7575], ["O", 0.0058, 0.9829, 0.3253], ["Al", 0.4102, 0.9602, 0.5641], ["O", 0.0638, 0.1985, 0.793], ["O", 0.0615, 0.7718, 0.3443], ["P", 0.9007, 0.2449, 0.5495], ["Al", 0.5526, 0.2275, 0.6927], ["O", 0.8243, 0.5954, 0.372], ["O", 0.5134, 0.5596, 0.7957], ["O", 0.3414, 0.579, 0.7419], ["O", 0.9977, 0.4165, 0.2303], ["O", 0.645, 0.6118, 0.5761], ["O", 0.0662, 0.9136, 0.4935], ["Al", 0.7835, 0.0416, 0.4339], ["Al", 0.1331, 0.9518, 0.3576], ["O", 0.6109, 0.1464, 0.3192], ["O", 0.2959, 0.193, 0.2488], ["O", 0.9551, 0.6719, 0.7052], ["O", 0.1171, 0.5224, 0.5094], ["O", 0.7502, 0.547, 0.76], ["O", 0.2804, 0.0321, 0.8936], ["O", 0.4903, 0.1313, 0.8399], ["O", 0.3198, 0.4184, 0.6677], ["Al", 0.8522, 0.453, 0.2415], ["P", 0.9171, 0.6544, 0.3269], ["P", 0.4928, 0.5994, 0.743], ["O", 0.5906, 0.3868, 0.8338], ["Al", 0.9613, 0.8949, 0.2685], ["Al", 0.9702, 0.535, 0.5338], ["O", 0.2613, 0.8947, 0.4285], ["O", 0.8754, 0.4731, 0.4721], ["O", 0.9209, 0.5349, 0.2998], ["O", 0.5053, 0.3476, 0.666], ["P", 0.1864, 0.455, 0.537], ["O", 0.3897, 0.7822, 0.467], ["O", 0.7658, 0.0146, 0.3681], ["O", 0.52, 0.688, 0.5157], ["O", 0.6803, 0.8466, 0.6032], ["O", 0.327, 0.0116, 0.5259], ["O", 0.9309, 0.0285, 0.4442], ["O", 0.8609, 0.7212, 0.2898], ["O", 0.1345, 0.9399, 0.2446], ["O", 0.2498, 0.6557, 0.661], ["O", 0.0523, 0.5905, 0.5972], ["O", 0.8779, 0.8797, 0.7302], ["O", 0.2451, 0.5373, 0.5865], ["O", 0.0789, 0.787, 0.8838], ["P", 0.8389, 0.0797, 0.2381], ["O", 0.6233, 0.805, 0.7506], ["Al", 0.7619, 0.2866, 0.4682], ["H", 0.3889, 0.2714, 0.2541], ["H", 0.9646, 0.3157, 0.2141], ["H", 0.969, 0.6707, 0.2055], ["H", 0.0484, 0.4206, 0.2595], ["H", 0.7391, 0.4998, 0.8858], ["H", 0.6669, 0.2125, 0.8703], ["H", 0.0342, 0.0627, 0.9019], ["H", 0.4041, 0.0856, 0.8635]]}, "structure_after_r2scan": {"lattice_angstrom": [[11.0, 0.0, 0.0], [-5.5, 9.526, 0.0], [0.0, 0.0, 27.472]], "sites_fractional": [["Mo", 0.205, 0.6225, 0.0595], ["S", 0.8706, 0.2894, 0.0034], ["S", 0.8702, 0.2901, 0.1163], ["Mo", 0.3711, 0.9567, 0.0602], ["S", 0.0377, 0.6228, 0.0028], ["S", 0.0381, 0.6222, 0.116], ["Mo", 0.2044, 0.1222, 0.06], ["S", 0.8703, 0.7883, 0.0034], ["S", 0.8712, 0.7896, 0.1167], ["Mo", 0.3704, 0.456, 0.0602], ["S", 0.0378, 0.1229, 0.0032], ["S", 0.0375, 0.1222, 0.1166], ["Mo", 0.5375, 0.7892, 0.0601], ["S", 0.2038, 0.455, 0.0032], ["S", 0.2032, 0.4556, 0.1167], ["Mo", 0.5373, 0.2889, 0.0599], ["S", 0.2044, 0.9554, 0.0038], ["S", 0.2042, 0.9559, 0.117], ["Mo", 0.7048, 0.6222, 0.0604], ["S", 0.3708, 0.2892, 0.0034], ["S", 0.3709, 0.289, 0.1168], ["Mo", 0.8712, 0.9562, 0.0598], ["S", 0.5377, 0.6224, 0.0037], ["S", 0.5375, 0.6226, 0.1169], ["Mo", 0.7047, 0.123, 0.06], ["S", 0.3716, 0.79, 0.0033], ["S", 0.3708, 0.7891, 0.1166], ["Mo", 0.8706, 0.4566, 0.0598], ["S", 0.5374, 0.1224, 0.0032], ["S", 0.5381, 0.1232, 0.1169], ["Mo", 0.0373, 0.7886, 0.06], ["S", 0.704, 0.4561, 0.0029], ["S", 0.7043, 0.4553, 0.1165], ["Mo", 0.0364, 0.2883, 0.0601], ["S", 0.7043, 0.9563, 0.0033], ["S", 0.7049, 0.9563, 0.1167], ["O", 0.7059, 0.189, 0.4237], ["Al", 0.2324, 0.0687, 0.4839], ["P", 0.71, 0.775, 0.5938], ["O", 0.377, 0.3826, 0.5774], ["O", 0.0656, 0.2259, 0.4013], ["Al", 0.4553, 0.5345, 0.5352], ["P", 0.3087, 0.0828, 0.2738], ["O", 0.7187, 0.2235, 0.666], ["O", 0.8943, 0.995, 0.2432], ["Al", 0.6217, 0.1676, 0.2602], ["P", 0.3736, 0.3369, 0.629], ["P", 0.2056, 0.0588, 0.6686], ["O", 0.6456, 0.9251, 0.4662], ["O", 0.2826, 0.4701, 0.506], ["P", 0.2015, 0.6665, 0.6099], ["O", 0.7035, 0.331, 0.2336], ["O", 0.1019, 0.9533, 0.8162], ["Al", 0.791, 0.5822, 0.4351], ["P", 0.9036, 0.1389, 0.7823], ["Al", 0.2269, 0.4889, 0.6828], ["Al", 0.9676, 0.6095, 0.8461], ["O", 0.84, 0.234, 0.495], ["O", 0.0778, 0.9317, 0.6466], ["O", 0.029, 0.9439, 0.9035], ["O", 0.9043, 0.4419, 0.7287], ["O", 0.9797, 0.2512, 0.901], ["P", 0.9011, 0.7959, 0.5156], ["O", 0.8227, 0.144, 0.5804], ["O", 0.9819, 0.4611, 0.8603], ["O", 0.1211, 0.0363, 0.4244], ["O", 0.1547, 0.0803, 0.7179], ["O", 0.2612, 0.7033, 0.3942], ["O", 0.2981, 0.8116, 0.591], ["O", 0.6031, 0.2857, 0.505], ["O", 0.4836, 0.9415, 0.3871], ["Al", 0.9246, 0.8086, 0.6765], ["O", 0.0527, 0.329, 0.5502], ["O", 0.1641, 0.1962, 0.4873], ["O", 0.637, 0.4081, 0.429], ["O", 0.8968, 0.6791, 0.547], ["O", 0.3901, 0.2173, 0.453], ["O", 0.8648, 0.2246, 0.8178], ["O", 0.7854, 0.5547, 0.8576], ["Al", 0.673, 0.5387, 0.8042], ["P", 0.906, 0.3032, 0.871], ["O", 0.8572, 0.3855, 0.5627], ["O", 0.8669, 0.6114, 0.2016], ["P", 0.4865, 0.2186, 0.7864], ["O", 0.5368, 0.9556, 0.5403], ["O", 0.3434, 0.2115, 0.7903], ["O", 0.2326, 0.1857, 0.6341], ["P", 0.5152, 0.8524, 0.4963], ["O", 0.7172, 0.0779, 0.2431], ["Al", 0.8832, 0.3001, 0.692], ["P", 0.3421, 0.8477, 0.4116], ["O", 0.8129, 0.8486, 0.5486], ["O", 0.5217, 0.0713, 0.6133], ["Al", 0.6398, 0.0906, 0.3691], ["P", 0.0676, 0.136, 0.444], ["O", 0.521, 0.4636, 0.493], ["P", 0.9, 0.5743, 0.7384], ["O", 0.7596, 0.7367, 0.8083], ["O", 0.7537, 0.2638, 0.8887], ["O", 0.9354, 0.1953, 0.297], ["Al", 0.953, 0.122, 0.3511], ["O", 0.0568, 0.3626, 0.675], ["Al", 0.1665, 0.1031, 0.7804], ["O", 0.3361, 0.0485, 0.6709], ["O", 0.8153, 0.7303, 0.469], ["O", 0.96, 0.2297, 0.2072], ["Al", 0.6481, 0.0267, 0.5969], ["O", 0.9881, 0.6429, 0.7842], ["P", 0.5248, 0.3378, 0.4715], ["P", 0.1339, 0.9239, 0.8689], ["O", 0.303, 0.0597, 0.3289], ["O", 0.7985, 0.977, 0.7961], ["O", 0.8654, 0.1591, 0.7324], ["O", 0.4278, 0.072, 0.2494], ["P", 0.7609, 0.8337, 0.7699], ["O", 0.7902, 0.7568, 0.6353], ["O", 0.5289, 0.2082, 0.735], ["O", 0.034, 0.0219, 0.3358], ["Al", 0.3937, 0.9819, 0.5673], ["O", 0.0518, 0.1709, 0.7917], ["O", 0.0698, 0.7928, 0.3472], ["P", 0.8886, 0.272, 0.5483], ["Al", 0.5405, 0.1845, 0.6671], ["O", 0.8266, 0.6326, 0.3746], ["O", 0.5086, 0.5334, 0.788], ["O", 0.3419, 0.5779, 0.7368], ["O", 0.0063, 0.4607, 0.2302], ["O", 0.5926, 0.632, 0.5798], ["O", 0.0463, 0.9134, 0.5077], ["Al", 0.7825, 0.0823, 0.4428], ["Al", 0.1605, 0.9679, 0.3703], ["O", 0.6321, 0.1789, 0.3216], ["O", 0.3325, 0.2351, 0.2631], ["O", 0.9611, 0.6806, 0.6966], ["O", 0.1029, 0.5538, 0.5091], ["O", 0.7496, 0.5453, 0.7468], ["O", 0.2835, 0.0139, 0.8828], ["O", 0.4807, 0.0958, 0.8176], ["O", 0.3462, 0.4312, 0.6634], ["Al", 0.8561, 0.4854, 0.2427], ["P", 0.9222, 0.6866, 0.3294], ["P", 0.4906, 0.6023, 0.7424], ["O", 0.5921, 0.3527, 0.8127], ["Al", 0.9928, 0.9419, 0.2779], ["Al", 0.953, 0.5586, 0.5358], ["O", 0.2623, 0.9299, 0.4183], ["O", 0.8681, 0.5054, 0.4732], ["O", 0.9143, 0.5619, 0.3021], ["O", 0.4957, 0.3186, 0.645], ["P", 0.1726, 0.4816, 0.5327], ["O", 0.3857, 0.8429, 0.4705], ["O", 0.7837, 0.0514, 0.3774], ["O", 0.4889, 0.7137, 0.515], ["O", 0.6605, 0.8765, 0.6102], ["O", 0.3153, 0.0462, 0.5331], ["O", 0.9162, 0.0507, 0.4617], ["O", 0.8773, 0.7645, 0.2933], ["O", 0.1606, 0.9847, 0.2523], ["O", 0.2387, 0.6485, 0.6614], ["O", 0.0513, 0.6152, 0.5972], ["O", 0.8612, 0.8655, 0.7279], ["O", 0.2447, 0.5616, 0.5818], ["O", 0.0797, 0.7655, 0.8746], ["P", 0.8745, 0.1252, 0.2466], ["O", 0.6046, 0.7756, 0.7502], ["Al", 0.7456, 0.3218, 0.4653], ["H", 0.429, 0.3088, 0.2668], ["H", 0.9863, 0.3548, 0.2185], ["H", 0.946, 0.7039, 0.2058], ["H", 0.074, 0.4903, 0.2562], ["H", 0.7395, 0.4678, 0.8757], ["H", 0.6774, 0.2056, 0.8665], ["H", 0.0448, 0.0386, 0.9052], ["H", 0.4073, 0.0633, 0.8441]]}, "definitions": "The barrier for holes is the channel's valence edge less the insulator's, and that for electrons is the insulator's conduction edge less the channel's. By our own rule, the glass's valence edge passes over one filled level for every 20 anions, which in oxides usually puts it 0.2 to 0.7 eV under the highest, and with nitrogen can put it further. Its conduction edge passes over up to as many empty levels that are spread over fewer than ten atoms.", "run_times": ["r²SCAN and HSE06 on the channel in our DFT code, 2 runs (3 to 12 atoms): 8 to 30 s each on 16 vCPUs (AMD EPYC, Intel Xeon).", "melt, quench and vibrations of the glass with PET-MAD, 6 runs (114 atoms): 1,860 to 2,666 s each on 4 vCPUs (AMD EPYC, Intel Xeon).", "r²SCAN relaxation of the glass in our DFT code, 6 runs (114 atoms): 264 to 468 s each on 16 vCPUs (AMD EPYC, Intel Xeon).", "levels of the glass in our DFT code, once with HSE06 and twice with dielectric-dependent PBE0, 6 runs (114 atoms): 201 to 422 s each on 16 vCPUs (AMD EPYC).", "melt and quench of the film with PET-MAD, 16 runs (138 atoms): 1,365 to 2,712 s each on 4 vCPUs (AMD EPYC, Intel Xeon).", "relaxation of the sheet on the film with PET-MAD and D3, 16 runs (174 atoms): 286 to 828 s each on 4 vCPUs (AMD EPYC, Intel Xeon).", "r²SCAN+rVV10 relaxation of the stack in our DFT code, 16 runs (174 atoms): 56 to 280 s each on 16 vCPUs (AMD EPYC, Intel Xeon)."]}